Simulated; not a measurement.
{"formula": "LuVO4", "space_group": "I4_1/amd", "property": "the gap and the moments in a hybrid functional", "method": {"name": "a hybrid functional, starting from the crystal as relaxed in r²SCAN", "program": "dft", "settings": {"hybrid": "r2SCAN0"}, "run_in": "r²SCAN0", "as_run": ["The DFT code calculated the crystal as relaxed in r²SCAN, with no atom moved, in r²SCAN0, which has 25% exact exchange at every range, with the rest of exchange and correlation from r²SCAN."], "in_general": "Bands and any moments are made self-consistent in the hybrid from the ground state's magnetic order, with atoms held and without spin–orbit coupling. The less a crystal screens, the more exact exchange it needs. In our tests against 125 nonmagnetic solids' measured gaps, HSE06 was mostly nearer where PBE0 gave under 5 eV, which averaged 0.5 too wide. PBE0 was nearer above. Beyond 6.5 eV both fell short. The DFT code gives the levels and the moments, and our own scripts find the band edges among them."}, "notes": ["The DFT code calculated the crystal as relaxed in r²SCAN, with no atom moved, in r²SCAN0, which has 25% exact exchange at every range, with the rest of exchange and correlation from r²SCAN."], "values": {"band_gap_by_r²SCAN0_in_eV": 5.53}, "structure": {"origin_choice": 2, "cell": {"a": 7.016, "c": 6.215}, "sites": [["Lu", "4a", 0, 0.75, 0.125], ["V", "4b", 0, 0.25, 0.375], ["O", "16h", 0, 0.0631, 0.1996]], "relaxed_in": "r²SCAN", "starting_structure": "a measured one from the Crystallography Open Database"}, "notes_on_the_results": {"notes": ["Band gap (r²SCAN0): 5.53 eV, direct, at Γ. r²SCAN's own gap is 3.32 eV, and direct."]}, "run_times": {"this_calculation": ["r²SCAN0 single point (12 atoms, 32 k-points): 10 s on 16 vCPUs (Intel Xeon)."]}}